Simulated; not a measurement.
{"formula": "Al(NH3)2Br3", "space_group": "C2/m", "property": "Bader charges", "method": {"name": "r²SCAN+rVV10, with Bader's analysis of the density", "program": "our DFT code", "known_error": "In our tests on over 100 crystals, our DFT code's and VASP's mean charges of an element differed by 0.01 e in the median, and by about 0.3 e at most, in perchlorates, where our DFT code's match a calculation with all the electrons."}, "notes": ["A Bader charge is not an oxidation state: in a salt it's usually smaller, and in an alloy it also counts how the atoms share the space.", "Our own script averages the atoms' charges, and gives any maximum of the density on a bond between two like atoms of a non-metal or metalloid to those atoms.", "The remaining notes are on the crystal's structure and ground state.", "The gap in r²SCAN+rVV10 is typically 20 to 30% too narrow, by our tests."], "caution": "The crystal's structure or ground state is in some doubt; see the notes after the results.", "values": {"mean_charges_e": {"Al": 2.45, "N": -1.36, "H": 0.45, "Br": -0.8}, "mean_basin_volumes_Å3": {"Al": 4.3, "N": 14.8, "H": 3.5, "Br": 36.8}}, "structure": {"cell": {"a": 11.295, "b": 5.18, "c": 7.501, "beta": 130.97}, "sites": [["Al", "2a", 0, 0, 0], ["N", "4i", 0.007, 0, 0.744], ["H", "4i", 0.1024, 0, 0.419], ["H", "8j", 0.065, 0.1588, 0.7535], ["Br", "2b", 0, 0.5, 0], ["Br", "4i", 0.2894, 0, 0.2907]], "relaxed_in": "r²SCAN+rVV10", "starting_structure": "a calculated one, made by putting other elements into a structure from the Materials Project or the Crystallography Open Database and relaxing it with the learned potential PET-OMat"}, "ground_state": {"method": "r²SCAN+rVV10", "program": "our DFT code", "energy_above_hull_meV_per_atom": 15, "magnetic_order": "none"}, "notes_on_the_results": {"notes": ["The remaining notes are on the crystal's structure and ground state.", "The crystal lies 15 meV per atom above another structure of this formula, one built by analogy with a form of ScN₂H₆Br₃, in space group P-1."]}, "run_times": {"this_property": ["Our DFT code, r²SCAN+rVV10 single point with Bader charges (12 atoms, 245 k-points): 7 s on 16 vCPUs (AMD EPYC)."]}}